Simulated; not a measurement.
{"material": "amorphous Al₀.₇Y₀.₃O₁.₅ on Si", "family": "amorphous insulators on silicon, germanium and other cubic channels", "design": {"channel": "Si", "host": "Al", "guest": "Y", "share": 0.3, "nitrogen": 0}, "what": "one periodic stack of amorphous Al₀.₇Y₀.₃O₁.₅ and Si(001), with two interfaces", "formula": "Al35Y15O91Si88", "method": "A stack is periodic, with two abrupt interfaces on Si(001), and has no native oxide, interlayer, hydrogen or fixed charge. The insulator has just enough extra anions to take the electrons of the faces' cut bonds. The insulator was melted and quenched between the faces by the learned potential PET-MAD, with every mass set to 25 u, under restraints that keep the channel whole, its back bonds free of anions, the anions apart and the film unpolarised. Then r²SCAN relaxed it for up to about eight steps at one k-point, with the channel's inner planes held, and lined up the two sides by the potentials at their atoms. The insulator's edges are medians over 6 cells of the glass alone, which PET-MAD quenched and r²SCAN relaxed. They are from PBE0 with 1/ε∞ of exact exchange, in one snapshot of PET-MAD's zero-point and 300 K vibrations. The channel's edges are HSE06's at r²SCAN's lattice, with the valence edge raised as spin–orbit coupling raises r²SCAN's. The code is our DFT code, but for the channel's lattice and spin–orbit shift and the glass's ε∞, which are VASP's.", "check_against_measurements": {"summary": "This method failed its check, against internal photoemission from one group on 12 channels and photoemission from seven groups on silicon. Between channels, a change in the insulator's conduction edge over the channel's valence edge was 0.68 eV off (root mean square), where 0.5 was allowed and predicting no change gives 0.70. A change of insulator was 0.69 eV off for electrons, against 0.64, and 0.87 for holes, against 0.92. Without silica, both were about twice as far off as predicting no change. Against internal photoemission, the conduction edges of insulators other than silica lay 0.5 eV too low on silicon, on average, and 0.5 eV too high on germanium. Barriers for holes were 0.7 eV too high on average, and Al₂O₃'s and HfO₂'s on silicon 0.9 to 2.3 eV too high. Nine of the alloy channels weren't compared, SiGe among them. The channel's gap, which the barrier for electrons subtracts, is unchecked, as are the density, the permittivity and the bonds.", "properties": {}}, "caveats": ["The potential feels no long-range field, and it sets where the ions near the interface end up, and so the interface's dipole. Melting eight pairs again in r²SCAN moved their mean barriers by up to 0.7 eV, and the standard errors leave that out.", "A stack has a gap if r²SCAN gives it over 0.3 eV at its one k-point. The others are averaged in, and the mean is unsound if they are the majority.", "By our own rule, a cell is partly crystallised if its cations' strongest Bragg peak is over half a perfect crystal's. Glassy ones have 0.15 to 0.4 of it, and some lie between.", "The hybrid's gaps of these glasses can miss those of real films by about 2 eV either way. Silica's is 9.9 eV against a measured 8.9 (Afanas'ev and Stesmans, 2000)."], "why_null": "On silicon, melts by this potential put the conduction edges of Al₂O₃, AlN and ZrO₂ 0.9 to 1.7 eV below those from internal photoemission, so such melts' barriers are left null where the cations are mostly Al or mostly Zr.", "against_photoemission": "This very pair wasn't compared. In the check's Al₂O₃ on Si, the insulator's conduction edge over the channel's valence edge is 1.37 eV below the median of 4 series of measurements (whose values span 0.6 eV), and the barrier for holes is 1.87 eV above the median of 6 series of measurements (whose values span 1.0 eV). This design may miss by another amount.", "this_stack": {"electron_barrier_ev": null, "hole_barrier_ev": null, "r2scan_gap_at_one_k_point_ev": 1.249}, "mean_of_all_stacks": {"electron_barrier_ev": null, "hole_barrier_ev": null, "percent_with_a_gap": 100.0}, "partly_crystallised": false, "strongest_bragg_peak_of_the_cations": 0.192, "mean_atom_of_the_channel_faces": {"bonds_to_insulator_anions": 2.062, "bonds_to_insulator_cations": 0.062, "bonds_along_the_face": 0.0, "share_with_under_four_bonds": 0.0}, "largest_force_left_ev_angstrom": 0.031, "quench_ps": 13.8, "structure_from_learned_potential": {"lattice_angstrom": [[10.88, 0.0, 0.0], [0.0, 10.88, 0.0], [0.0, 0.0, 30.636]], "sites_fractional": [["Si", 0.0256, 0.0193, 0.4396], ["Si", 0.2467, 0.2254, 0.4397], ["Si", 0.0272, 0.5121, 0.4469], ["Si", 0.2192, 0.7336, 0.4489], ["Si", 0.5297, 0.0219, 0.4417], ["Si", 0.7195, 0.2425, 0.4446], ["Si", 0.5259, 0.5218, 0.4473], ["Si", 0.7346, 0.7307, 0.4408], ["Si", 0.1337, 0.3761, 0.4011], ["Si", 0.3859, 0.1216, 0.3955], ["Si", 0.1252, 0.8704, 0.3977], ["Si", 0.3744, 0.6299, 0.4061], ["Si", 0.6184, 0.3785, 0.3985], ["Si", 0.8738, 0.1345, 0.4031], ["Si", 0.6318, 0.877, 0.3984], ["Si", 0.8801, 0.6166, 0.4013], ["Si", 0.0018, 0.2535, 0.3567], ["Si", 0.2519, 0.9975, 0.3542], ["Si", 0.9971, 0.7461, 0.3551], ["Si", 0.2563, 0.5039, 0.3571], ["Si", 0.5011, 0.254, 0.353], ["Si", 0.7564, 0.0043, 0.3558], ["Si", 0.4976, 0.7517, 0.3571], ["Si", 0.7515, 0.4986, 0.3555], ["Si", 0.125, 0.125, 0.3107], ["Si", 0.375, 0.375, 0.3107], ["Si", 0.125, 0.625, 0.3107], ["Si", 0.375, 0.875, 0.3107], ["Si", 0.625, 0.125, 0.3107], ["Si", 0.875, 0.375, 0.3107], ["Si", 0.625, 0.625, 0.3107], ["Si", 0.875, 0.875, 0.3107], ["Si", 0.0, 0.0, 0.2663], ["Si", 0.25, 0.25, 0.2663], ["Si", 0.0, 0.5, 0.2663], ["Si", 0.25, 0.75, 0.2663], ["Si", 0.5, 0.0, 0.2663], ["Si", 0.75, 0.25, 0.2663], ["Si", 0.5, 0.5, 0.2663], ["Si", 0.75, 0.75, 0.2663], ["Si", 0.125, 0.375, 0.222], ["Si", 0.375, 0.125, 0.222], ["Si", 0.125, 0.875, 0.222], ["Si", 0.375, 0.625, 0.222], ["Si", 0.625, 0.375, 0.222], ["Si", 0.875, 0.125, 0.222], ["Si", 0.625, 0.875, 0.222], ["Si", 0.875, 0.625, 0.222], ["Si", 0.0, 0.25, 0.1776], ["Si", 0.25, 0.0, 0.1776], ["Si", 0.0, 0.75, 0.1776], ["Si", 0.25, 0.5, 0.1776], ["Si", 0.5, 0.25, 0.1776], ["Si", 0.75, 0.0, 0.1776], ["Si", 0.5, 0.75, 0.1776], ["Si", 0.75, 0.5, 0.1776], ["Si", 0.125, 0.125, 0.1332], ["Si", 0.375, 0.375, 0.1332], ["Si", 0.125, 0.625, 0.1332], ["Si", 0.375, 0.875, 0.1332], ["Si", 0.625, 0.125, 0.1332], ["Si", 0.875, 0.375, 0.1332], ["Si", 0.625, 0.625, 0.1332], ["Si", 0.875, 0.875, 0.1332], ["Si", 0.0002, 0.0016, 0.0885], ["Si", 0.2427, 0.2582, 0.0907], ["Si", 0.9992, 0.5012, 0.087], ["Si", 0.2493, 0.7495, 0.0859], ["Si", 0.4991, 0.9994, 0.0887], ["Si", 0.7486, 0.2529, 0.0868], ["Si", 0.4971, 0.503, 0.0875], ["Si", 0.75, 0.747, 0.0883], ["Si", 0.1135, 0.367, 0.0437], ["Si", 0.3712, 0.1332, 0.0499], ["Si", 0.1241, 0.8809, 0.0424], ["Si", 0.3691, 0.62, 0.0392], ["Si", 0.6232, 0.3789, 0.0425], ["Si", 0.8743, 0.1246, 0.0427], ["Si", 0.6136, 0.8612, 0.0444], ["Si", 0.8701, 0.622, 0.0407], ["Si", 0.9933, 0.1812, 0.9808], ["Si", 0.2384, 0.032, 0.0029], ["Si", 0.9792, 0.7704, 0.0003], ["Si", 0.2574, 0.4665, 0.9985], ["Si", 0.4725, 0.2706, 0.0038], ["Si", 0.753, 0.9776, 0.0057], ["Si", 0.519, 0.7184, 0.9946], ["Si", 0.7284, 0.5113, 0.9935], ["O", 0.5943, 0.3962, 0.8087], ["Al", 0.8666, 0.3886, 0.7051], ["O", 0.9929, 0.4236, 0.739], ["Y", 0.7767, 0.6114, 0.6227], ["O", 0.2364, 0.8003, 0.4969], ["O", 0.6271, 0.1284, 0.4573], ["Al", 0.9421, 0.9416, 0.5382], ["Al", 0.2913, 0.2392, 0.5462], ["O", 0.3121, 0.6791, 0.7928], ["O", 0.7102, 0.0292, 0.956], ["O", 0.4875, 0.0544, 0.892], ["O", 0.4735, 0.543, 0.7317], ["O", 0.75, 0.3238, 0.4867], ["O", 0.3008, 0.5765, 0.55], ["O", 0.1828, 0.7059, 0.8828], ["O", 0.7673, 0.4531, 0.9444], ["Al", 0.0338, 0.4073, 0.5457], ["O", 0.2625, 0.2344, 0.9028], ["Al", 0.6759, 0.0647, 0.7533], ["Al", 0.738, 0.4106, 0.786], ["O", 0.5079, 0.5188, 0.6005], ["Al", 0.8691, 0.9207, 0.8471], ["Y", 0.4648, 0.3432, 0.7542], ["O", 0.3035, 0.2277, 0.4893], ["Al", 0.6094, 0.1311, 0.9222], ["O", 0.3826, 0.2648, 0.6906], ["O", 0.3111, 0.0838, 0.5623], ["O", 0.6457, 0.6666, 0.8575], ["O", 0.8144, 0.5215, 0.8175], ["O", 0.7011, 0.6878, 0.7596], ["O", 0.6404, 0.6682, 0.6728], ["O", 0.6817, 0.2291, 0.8849], ["O", 0.9438, 0.0941, 0.9384], ["O", 0.1331, 0.1299, 0.9854], ["O", 0.1382, 0.8524, 0.8165], ["Al", 0.2299, 0.2147, 0.6839], ["O", 0.7115, 0.7686, 0.5795], ["Al", 0.89, 0.1519, 0.5723], ["Y", 0.2288, 0.4613, 0.6113], ["Y", 0.0693, 0.1607, 0.8819], ["O", 0.9888, 0.5192, 0.8975], ["Al", 0.3429, 0.6405, 0.7362], ["O", 0.1193, 0.626, 0.4604], ["Al", 0.2123, 0.6104, 0.8339], ["O", 0.505, 0.1534, 0.6145], ["Y", 0.1534, 0.7107, 0.562], ["O", 0.6052, 0.3142, 0.6569], ["O", 0.1628, 0.3628, 0.6716], ["Y", 0.4473, 0.7079, 0.6337], ["Al", 0.301, 0.8413, 0.8028], ["O", 0.5259, 0.2098, 0.9601], ["O", 0.8142, 0.163, 0.6228], ["O", 0.9801, 0.8964, 0.89], ["O", 0.1474, 0.1104, 0.4495], ["O", 0.7377, 0.9584, 0.6592], ["Al", 0.7506, 0.6707, 0.8142], ["O", 0.1468, 0.863, 0.6135], ["O", 0.4571, 0.8931, 0.604], ["Al", 0.8578, 0.958, 0.929], ["Al", 0.4406, 0.92, 0.721], ["O", 0.4993, 0.4764, 0.4966], ["Al", 0.1348, 0.8636, 0.8759], ["O", 0.5809, 0.9347, 0.7497], ["O", 0.8397, 0.4302, 0.6501], ["O", 0.9061, 0.3073, 0.5564], ["Al", 0.106, 0.6051, 0.9219], ["O", 0.4433, 0.445, 0.8964], ["O", 0.196, 0.6019, 0.7149], ["Al", 0.5298, 0.3304, 0.6043], ["Al", 0.9066, 0.3975, 0.9208], ["O", 0.9542, 0.7843, 0.5498], ["Al", 0.1458, 0.449, 0.7211], ["Al", 0.0224, 0.7593, 0.7886], ["Y", 0.4751, 0.049, 0.815], ["O", 0.8233, 0.0198, 0.7349], ["O", 0.0127, 0.9686, 0.4889], ["O", 0.5876, 0.1814, 0.7294], ["Al", 0.809, 0.714, 0.5366], ["O", 0.0229, 0.0556, 0.5738], ["O", 0.0711, 0.6144, 0.8055], ["Y", 0.6565, 0.9574, 0.5954], ["O", 0.9062, 0.2994, 0.8738], ["Al", 0.7748, 0.3953, 0.5357], ["Al", 0.6276, 0.5884, 0.7226], ["Al", 0.38, 0.0389, 0.6175], ["Y", 0.0002, 0.4319, 0.825], ["Al", 0.2945, 0.397, 0.9015], ["O", 0.2101, 0.0049, 0.8823], ["O", 0.8653, 0.8748, 0.9805], ["O", 0.6316, 0.6269, 0.4526], ["O", 0.2525, 0.6525, 0.6307], ["Y", 0.7989, 0.8184, 0.71], ["O", 0.7271, 0.4523, 0.7303], ["O", 0.1596, 0.3176, 0.5608], ["O", 0.3702, 0.2082, 0.7982], ["O", 0.9963, 0.0143, 0.6672], ["O", 0.9064, 0.7099, 0.6607], ["O", 0.4585, 0.967, 0.4832], ["Y", 0.5576, 0.8265, 0.8888], ["O", 0.3391, 0.9508, 0.7646], ["O", 0.3216, 0.003, 0.9608], ["Al", 0.7501, 0.3086, 0.6311], ["O", 0.414, 0.8666, 0.8419], ["O", 0.3664, 0.3675, 0.9863], ["Y", 0.2758, 0.9971, 0.5005], ["O", 0.8672, 0.2275, 0.7014], ["O", 0.2294, 0.1031, 0.6409], ["O", 0.9944, 0.4468, 0.4924], ["O", 0.8724, 0.7891, 0.8141], ["O", 0.0479, 0.7103, 0.959], ["O", 0.3932, 0.7693, 0.704], ["O", 0.7846, 0.7824, 0.4866], ["O", 0.4397, 0.0231, 0.6771], ["O", 0.9983, 0.3123, 0.9557], ["Y", 0.9681, 0.152, 0.7599], ["O", 0.0943, 0.2407, 0.8146], ["Y", 0.6192, 0.4528, 0.879], ["Al", 0.4362, 0.4992, 0.5475], ["O", 0.3985, 0.3427, 0.5692], ["O", 0.6734, 0.095, 0.8101], ["Al", 0.224, 0.2471, 0.7812], ["O", 0.2529, 0.3963, 0.7605], ["O", 0.7495, 0.9218, 0.8851], ["O", 0.8328, 0.2826, 0.7936], ["O", 0.9991, 0.8019, 0.7357], ["O", 0.1605, 0.1723, 0.7343], ["O", 0.0612, 0.534, 0.5803], ["Al", 0.5139, 0.1758, 0.6763], ["Al", 0.849, 0.0768, 0.6739], ["O", 0.7979, 0.553, 0.5472], ["O", 0.6259, 0.6165, 0.9806], ["O", 0.2091, 0.4639, 0.8569], ["Al", 0.0991, 0.0134, 0.6237], ["O", 0.9088, 0.0723, 0.8325], ["O", 0.2161, 0.4985, 0.9457], ["Y", 0.0971, 0.7512, 0.6736], ["Al", 0.3314, 0.0835, 0.9121], ["Al", 0.7855, 0.1913, 0.8413], ["O", 0.8055, 0.0282, 0.5481], ["O", 0.4824, 0.7802, 0.9491], ["O", 0.6779, 0.3406, 0.5786]]}, "structure_after_r2scan": {"lattice_angstrom": [[10.88, 0.0, 0.0], [0.0, 10.88, 0.0], [0.0, 0.0, 30.636]], "sites_fractional": [["Si", 0.0205, 0.0178, 0.4404], ["Si", 0.2395, 0.225, 0.4406], ["Si", 0.025, 0.5136, 0.4481], ["Si", 0.2158, 0.7355, 0.4493], ["Si", 0.5282, 0.0222, 0.4422], ["Si", 0.7169, 0.2428, 0.4445], ["Si", 0.5217, 0.5243, 0.4469], ["Si", 0.7297, 0.7322, 0.4408], ["Si", 0.1302, 0.3775, 0.4019], ["Si", 0.3818, 0.1229, 0.3969], ["Si", 0.1217, 0.8714, 0.3981], ["Si", 0.3707, 0.6315, 0.4063], ["Si", 0.6159, 0.3795, 0.3989], ["Si", 0.8713, 0.1346, 0.4035], ["Si", 0.6288, 0.8781, 0.3982], ["Si", 0.8768, 0.617, 0.4026], ["Si", 0.0008, 0.2527, 0.3568], ["Si", 0.2508, 0.9974, 0.3546], ["Si", 0.9958, 0.7442, 0.3554], ["Si", 0.2546, 0.5034, 0.3571], ["Si", 0.4997, 0.2527, 0.3535], ["Si", 0.7552, 0.0041, 0.3556], ["Si", 0.4964, 0.7511, 0.3568], ["Si", 0.7505, 0.4984, 0.3557], ["Si", 0.125, 0.125, 0.3107], ["Si", 0.375, 0.375, 0.3107], ["Si", 0.125, 0.625, 0.3107], ["Si", 0.375, 0.875, 0.3107], ["Si", 0.625, 0.125, 0.3107], ["Si", 0.875, 0.375, 0.3107], ["Si", 0.625, 0.625, 0.3107], ["Si", 0.875, 0.875, 0.3107], ["Si", 0.0, 0.0, 0.2663], ["Si", 0.25, 0.25, 0.2663], ["Si", 0.0, 0.5, 0.2663], ["Si", 0.25, 0.75, 0.2663], ["Si", 0.5, 0.0, 0.2663], ["Si", 0.75, 0.25, 0.2663], ["Si", 0.5, 0.5, 0.2663], ["Si", 0.75, 0.75, 0.2663], ["Si", 0.125, 0.375, 0.222], ["Si", 0.375, 0.125, 0.222], ["Si", 0.125, 0.875, 0.222], ["Si", 0.375, 0.625, 0.222], ["Si", 0.625, 0.375, 0.222], ["Si", 0.875, 0.125, 0.222], ["Si", 0.625, 0.875, 0.222], ["Si", 0.875, 0.625, 0.222], ["Si", 0.0, 0.25, 0.1776], ["Si", 0.25, 0.0, 0.1776], ["Si", 0.0, 0.75, 0.1776], ["Si", 0.25, 0.5, 0.1776], ["Si", 0.5, 0.25, 0.1776], ["Si", 0.75, 0.0, 0.1776], ["Si", 0.5, 0.75, 0.1776], ["Si", 0.75, 0.5, 0.1776], ["Si", 0.125, 0.125, 0.1332], ["Si", 0.375, 0.375, 0.1332], ["Si", 0.125, 0.625, 0.1332], ["Si", 0.375, 0.875, 0.1332], ["Si", 0.625, 0.125, 0.1332], ["Si", 0.875, 0.375, 0.1332], ["Si", 0.625, 0.625, 0.1332], ["Si", 0.875, 0.875, 0.1332], ["Si", 0.0016, 0.0005, 0.0885], ["Si", 0.2431, 0.2577, 0.0906], ["Si", 0.0026, 0.4979, 0.0871], ["Si", 0.2506, 0.7482, 0.0864], ["Si", 0.5008, 0.9973, 0.0891], ["Si", 0.7506, 0.2507, 0.0873], ["Si", 0.4983, 0.5018, 0.0878], ["Si", 0.7504, 0.7461, 0.0884], ["Si", 0.1064, 0.3572, 0.0419], ["Si", 0.3726, 0.1302, 0.0508], ["Si", 0.1261, 0.8783, 0.0427], ["Si", 0.3685, 0.6171, 0.0394], ["Si", 0.6244, 0.3759, 0.0433], ["Si", 0.874, 0.1213, 0.0427], ["Si", 0.6128, 0.8582, 0.0442], ["Si", 0.8718, 0.6193, 0.0419], ["Si", 0.9996, 0.1826, 0.9838], ["Si", 0.2424, 0.0282, 0.0037], ["Si", 0.9805, 0.767, 0.0015], ["Si", 0.2575, 0.4609, 0.0003], ["Si", 0.4738, 0.2669, 0.0046], ["Si", 0.7544, 0.973, 0.0065], ["Si", 0.5197, 0.7141, 0.9954], ["Si", 0.7301, 0.5095, 0.9953], ["O", 0.6008, 0.3939, 0.809], ["Al", 0.8757, 0.3877, 0.7055], ["O", 0.9991, 0.4305, 0.7397], ["Y", 0.8136, 0.6168, 0.6212], ["O", 0.2359, 0.8004, 0.4978], ["O", 0.6242, 0.1298, 0.4582], ["Al", 0.9356, 0.9437, 0.5394], ["Al", 0.2793, 0.2367, 0.5479], ["O", 0.3171, 0.6786, 0.7933], ["O", 0.7121, 0.0256, 0.9569], ["O", 0.4912, 0.0525, 0.893], ["O", 0.486, 0.5453, 0.7316], ["O", 0.7487, 0.3226, 0.4871], ["O", 0.279, 0.5631, 0.5474], ["O", 0.1873, 0.7042, 0.884], ["O", 0.7737, 0.4503, 0.9469], ["Al", 0.029, 0.4113, 0.5485], ["O", 0.2697, 0.2334, 0.9046], ["Al", 0.679, 0.0666, 0.7539], ["Al", 0.7447, 0.4088, 0.7864], ["O", 0.4835, 0.5149, 0.6002], ["Al", 0.8737, 0.9189, 0.8484], ["Y", 0.4712, 0.344, 0.7544], ["O", 0.2923, 0.2288, 0.491], ["Al", 0.6128, 0.1289, 0.9232], ["O", 0.384, 0.2651, 0.6925], ["O", 0.306, 0.0815, 0.5632], ["O", 0.6494, 0.6668, 0.8566], ["O", 0.8194, 0.5219, 0.8174], ["O", 0.713, 0.6896, 0.7579], ["O", 0.6616, 0.6611, 0.6703], ["O", 0.686, 0.2275, 0.8863], ["O", 0.9468, 0.0908, 0.9407], ["O", 0.1382, 0.1238, 0.9847], ["O", 0.1421, 0.8519, 0.8186], ["Al", 0.2315, 0.2158, 0.6854], ["O", 0.7049, 0.7665, 0.5817], ["Al", 0.8845, 0.1559, 0.5738], ["Y", 0.228, 0.4664, 0.6131], ["Y", 0.073, 0.1657, 0.8866], ["O", 0.9937, 0.5171, 0.8983], ["Al", 0.3547, 0.6409, 0.7368], ["O", 0.114, 0.6302, 0.4617], ["Al", 0.2187, 0.6085, 0.8349], ["O", 0.5022, 0.1559, 0.6152], ["Y", 0.1489, 0.7117, 0.5623], ["O", 0.6, 0.3213, 0.6563], ["O", 0.1663, 0.3644, 0.6733], ["Y", 0.4608, 0.7057, 0.6328], ["Al", 0.3035, 0.8407, 0.8038], ["O", 0.5291, 0.2072, 0.9611], ["O", 0.8098, 0.17, 0.6248], ["O", 0.9827, 0.892, 0.8916], ["O", 0.1418, 0.1089, 0.4505], ["O", 0.743, 0.959, 0.6602], ["Al", 0.7556, 0.671, 0.8135], ["O", 0.1497, 0.8687, 0.6129], ["O", 0.4579, 0.894, 0.6053], ["Al", 0.8615, 0.9567, 0.9299], ["Al", 0.4418, 0.9223, 0.7218], ["O", 0.491, 0.4774, 0.496], ["Al", 0.1383, 0.8628, 0.8779], ["O", 0.5768, 0.9423, 0.7531], ["O", 0.8417, 0.431, 0.651], ["O", 0.8993, 0.3122, 0.5584], ["Al", 0.1104, 0.6031, 0.9229], ["O", 0.4502, 0.444, 0.8979], ["O", 0.2105, 0.6012, 0.7138], ["Al", 0.5226, 0.3339, 0.6038], ["Al", 0.911, 0.396, 0.9217], ["O", 0.9432, 0.7858, 0.5526], ["Al", 0.1528, 0.4518, 0.7226], ["Al", 0.029, 0.7584, 0.7902], ["Y", 0.4794, 0.0476, 0.8156], ["O", 0.8264, 0.02, 0.736], ["O", 0.0041, 0.9669, 0.4897], ["O", 0.5964, 0.184, 0.7277], ["Al", 0.797, 0.7179, 0.5364], ["O", 0.0169, 0.0594, 0.5749], ["O", 0.0778, 0.6132, 0.8065], ["Y", 0.6553, 0.9578, 0.5973], ["O", 0.9068, 0.3006, 0.8742], ["Al", 0.7696, 0.3989, 0.5353], ["Al", 0.6419, 0.587, 0.7208], ["Al", 0.3789, 0.0392, 0.618], ["Y", 0.0047, 0.4306, 0.8259], ["Al", 0.3008, 0.3959, 0.9033], ["O", 0.2114, 0.0052, 0.8847], ["O", 0.8667, 0.871, 0.9816], ["O", 0.6281, 0.6281, 0.4546], ["O", 0.2602, 0.6602, 0.6285], ["Y", 0.8178, 0.8196, 0.7093], ["O", 0.7357, 0.4501, 0.7308], ["O", 0.1517, 0.3186, 0.5652], ["O", 0.3774, 0.2077, 0.7979], ["O", 0.9976, 0.0148, 0.6676], ["O", 0.932, 0.7164, 0.6615], ["O", 0.4622, 0.9641, 0.4846], ["Y", 0.5604, 0.8238, 0.8896], ["O", 0.3372, 0.9483, 0.7647], ["O", 0.3281, 0.999, 0.9621], ["Al", 0.7445, 0.3172, 0.6304], ["O", 0.4158, 0.8664, 0.8429], ["O", 0.3662, 0.362, 0.9872], ["Y", 0.2799, 0.9968, 0.4999], ["O", 0.8794, 0.2273, 0.7035], ["O", 0.2296, 0.1047, 0.6423], ["O", 0.9962, 0.4487, 0.4945], ["O", 0.8781, 0.7885, 0.8146], ["O", 0.049, 0.7074, 0.9598], ["O", 0.4014, 0.77, 0.7038], ["O", 0.7764, 0.7883, 0.4868], ["O", 0.4414, 0.025, 0.6779], ["O", 0.009, 0.3045, 0.9523], ["Y", 0.9744, 0.1478, 0.7623], ["O", 0.1005, 0.2406, 0.817], ["Y", 0.6244, 0.4516, 0.8791], ["Al", 0.4187, 0.4923, 0.5454], ["O", 0.3924, 0.3364, 0.5681], ["O", 0.677, 0.0995, 0.8104], ["Al", 0.2295, 0.2485, 0.783], ["O", 0.2587, 0.3982, 0.7623], ["O", 0.7527, 0.9197, 0.8859], ["O", 0.8404, 0.2823, 0.7945], ["O", 0.0134, 0.8051, 0.7373], ["O", 0.1643, 0.1742, 0.7361], ["O", 0.0493, 0.5377, 0.5851], ["Al", 0.5148, 0.1787, 0.6762], ["Al", 0.8519, 0.0812, 0.6749], ["O", 0.7962, 0.5564, 0.5462], ["O", 0.6275, 0.6128, 0.9812], ["O", 0.2167, 0.463, 0.8583], ["Al", 0.0986, 0.0175, 0.6234], ["O", 0.9125, 0.0714, 0.8347], ["O", 0.2195, 0.4959, 0.9471], ["Y", 0.12, 0.7624, 0.6753], ["Al", 0.3354, 0.081, 0.9136], ["Al", 0.7903, 0.1913, 0.8425], ["O", 0.8, 0.0315, 0.5502], ["O", 0.4837, 0.7736, 0.9492], ["O", 0.6714, 0.3484, 0.5785]]}, "definitions": "The barrier for holes is the channel's valence edge less the insulator's, and that for electrons is the insulator's conduction edge less the channel's. By our own rule, the glass's valence edge passes over one filled level for every 20 anions, which in oxides usually puts it 0.2 to 0.7 eV under the highest, and with nitrogen can put it further. Its conduction edge passes over up to as many empty levels that are spread over fewer than ten atoms.", "run_times": ["r²SCAN and HSE06 on the channel's crystal in our DFT code (8 atoms): 26 s on 16 vCPUs (Intel Xeon).", "melt, quench and vibrations of the glass with PET-MAD, 6 runs (115 atoms): 1,015 to 2,264 s each on 4 vCPUs (AMD EPYC, Intel Xeon).", "r²SCAN relaxation of the glass in our DFT code, 6 runs (115 atoms): 102 to 998 s each on 16 vCPUs (AMD EPYC, Intel Xeon).", "levels of the glass in our DFT code, once with HSE06 and twice with dielectric-dependent PBE0, 6 runs (115 atoms): 194 to 282 s each on 16 vCPUs (AMD EPYC, Intel Xeon).", "melt and quench of the insulator on the channel with PET-MAD, 10 runs (229 atoms): 695 to 1,360 s each on 16 vCPUs (AMD EPYC, Intel Xeon).", "r²SCAN relaxation of the stack in our DFT code, 10 runs (229 atoms): 89 to 233 s each on 16 vCPUs (AMD EPYC, Intel Xeon)."]}